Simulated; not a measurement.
{"formula": "RbBiTe2", "space_group": "R-3m", "property": "effective masses", "method": {"name": "r²SCAN+rVV10 without spin–orbit coupling or phonons, as the bare bands' conductivity masses, averaged over each edge's carriers at 300 K", "program": "The DFT code and BoltzTraP2 26.3.1", "known_error": "In our tests on two lead chalcogenides, of whose gaps spin–orbit coupling takes much, masses without it were about four times the measured ones or more."}, "notes": ["A carrier's mass is the harmonic mean over directions.", "The distance to the next band is the least at one k-point, among the states within 0.1 eV of the edge.", "Coordinates of k are in the reciprocal axes of the conventional cell.", "The remaining notes are on the crystal's structure and ground state.", "Without spin–orbit coupling, the gap in r²SCAN+rVV10 of a compound of Pb, Bi or Po can be far wider than the real one, as it is in PbTe and Bi₂Te₃.", "With spin–orbit coupling a gap in r²SCAN+rVV10 is usually too narrow, so it needn't be nearer the real one than the gap without."], "caution": "Some of these results are doubtful; see the notes after them.", "values": {"electron_mass_mₑ": 0.19, "electron_masses_by_direction_mₑ": {"in the ab plane": 0.13, "along c": 1.4}, "electron_density_of_states_mass_mₑ": 0.27, "effective_density_of_conduction_states_at_300_K_per_cm3": 3.4e+18, "conduction_bottom_at": "zone-boundary point k = (0, 0, 1.5)", "distance_to_the_next_conduction_band_eV": 0.76, "hole_mass_mₑ": 1.3, "hole_masses_by_direction_mₑ": {"in the ab plane": 0.9, "along c": 11}, "hole_density_of_states_mass_mₑ": 7.0, "effective_density_of_valence_states_at_300_K_per_cm3": 4.6e+20, "valence_top_at": "near k = (0.09, 0.11, 0.11)", "distance_to_the_next_valence_band_eV": 0.07}, "structure": {"cell": {"a": 4.558, "c": 25.507}, "sites": [["Rb", "3a", 0, 0, 0], ["Bi", "3b", 0, 0, 0.5], ["Te", "6c", 0, 0, 0.2352]], "relaxed_in": "r²SCAN+rVV10", "starting_structure": "a calculated one, made by putting other elements into a structure from the Materials Project or the Crystallography Open Database and relaxing it with the learned potential PET-OMat"}, "ground_state": {"method": "r²SCAN+rVV10", "program": "dft", "energy_above_hull_meV_per_atom": 0, "magnetic_order": "none"}, "notes_on_the_results": {"notes": ["Spin–orbit coupling, which is left out, takes much of HSE06's gap, so the real masses may be far from these, and even several times lighter."]}, "run_times": {"this_property": ["r²SCAN+rVV10 single point with band energies, 3 runs (4 atoms, 64 k-points): from 3 s (bands at 1 k-point) to 18 s (bands at 253 k-points) on 4 vCPUs (Intel Xeon), summing to 29 s.", "r²SCAN+rVV10 single point with band energies, 4 runs (4 atoms, 64 k-points): from 5 s (bands at 264 k-points) to 16 s (bands at 320 k-points) on 16 vCPUs (Intel Xeon), summing to 40 s.", "BoltzTraP2, band interpolation and Boltzmann transport (4 atoms, 4 bands, 802 irreducible k-points): 32 s on 4 vCPUs (AMD EPYC).", "Together these used 15 vCPU-minutes."]}}